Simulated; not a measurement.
{"formula": "Mn3Si", "space_group": "Fm-3m", "property": "relaxed structure and ground state", "method": {"name": "vdW-DF3-opt2", "program": "VASP 6.6.1", "in_general": "The crystal is relaxed with density functional theory in VASP, a plane-wave PAW code, using vdW-DF3-opt2, a nonlocal van der Waals functional, with spin. DFT starts from a learned potential's guess (PET-MAD or PET-OMat) where that lies near the starting structure, and from the starting structure too where the guess goes far. A few collinear magnetic orders are tried wherever a moment survives, and the relaxation keeps the starting symmetry unless such an order lowers it. All this is at 0 K, for perfectly ordered crystals, without zero-point energy, spin–orbit coupling or a Hubbard U. VASP gives the energies, forces and stresses, and our own optimiser moves the atoms and the cell, with the stress corrected for the finite cutoff.", "caveats": ["This functional's exchange is a GGA's, which makes a magnetic insulator's gap far too narrow, or closes it. In our test rev-vdW-DF2 gave NiCl₂ 1.0 eV, where HSE06 gave 4.2."]}, "notes": ["This functional's exchange is a GGA's, which makes a magnetic insulator's gap far too narrow, or closes it. In our test rev-vdW-DF2 gave NiCl₂ 1.0 eV, where HSE06 gave 4.2."], "values": {"volume_Å3_per_atom": 10.87, "density_g_per_cm3": 7.37, "formation_energy_eV_per_atom": -0.339, "band_gap_eV": 0.0, "magnetic_order": "antiferromagnetic", "net_spin_moment_μB_per_formula_unit": 0.0, "largest_atomic_spin_moment_μB": 2.02}, "structure": {"cell": {"a": 5.581}, "sites": [["Mn", "4a", 0, 0, 0], ["Mn", "8c", 0.25, 0.25, 0.25], ["Si", "4b", 0.5, 0.5, 0.5]], "relaxed_in": "vdW-DF3-opt2", "starting_structure": "a measured one from the Crystallography Open Database", "before_relaxation": {"space_group": "Fm-3m", "cell": {"a": 5.722}, "sites": [["Mn", "4a", 0, 0, 0], ["Mn", "8c", 0.25, 0.25, 0.25], ["Si", "4b", 0.5, 0.5, 0.5]]}}, "measured": ["Measured at an unlisted temperature: a = 5.722 Å (Acta Chemica Scandinavica, 1960; COD 9015794). The relaxed volume is 7.2% smaller."], "notes_on_the_results": {"notes": ["Relaxed Mn₃Si: space group Fm-3m, 4 atoms in the primitive cell, 10.87 Å³ per atom, 7.37 g/cm³", "Neighbours: Mn1 has 8 Mn at 2.42 Å and 6 Si at 2.79 Å. Mn2 has 10 Mn (4 at 2.42 and 6 at 2.79 Å) and 4 Si at 2.42 Å. Si has 14 Mn (8 at 2.42 and 6 at 2.79 Å). The shortest Si–Si distance is 3.95 Å.", "Formation energy: −0.339 eV per atom, from antiferromagnetic fcc Mn (space group Fm-3m, not its usual form) and Si (space group Fd-3m).", "Magnetism: antiferromagnetic, with no net moment. Spins are opposed in half of the Mn1–Mn1 pairs at 3.95 Å and in all at 5.58 Å. The spins form alternating (111) layers, 3.2 Å apart. The moments within atomic spheres, whose radii are about 0.4 of each atom's shortest bond and so grow with it, are Mn1 ±2.02, Mn2 ±0.26 μB.", "This is the lowest state found from 13 collinear starts. On the structure relaxed from parallel spins, rougher runs with fewer k-points give the states these energies in meV per magnetic atom, by the share of Mn1–Mn1 pairs that are opposed: this order (half at 3.96 Å), −14.9; parallel on Mn1 with Mn2 opposed, 0; 2/3 at 3.96 Å, +11.4; no moments, +362. With each relaxed and with the full k-points, this state lies 16.2 meV per magnetic atom below the state whose large Mn spins are parallel. The atoms that count as magnetic here are 1/3 of the Mn.", "Band gap (vdW-DF3-opt2): none, so it is a metal. The density of states at the Fermi level, averaged over about 0.1 eV, is 1.10 per eV per atom."]}, "run_times": {"this_calculation": ["VASP, vdW-DF3-opt2 single point, 16 runs: from 21 s to 7.6 min (both of those: 4 atoms, 8×8×8 k-mesh, spin-polarised, light settings) on 16 vCPUs, summing to 42 min.", "The learned potential PET-OMat, finite-difference Hessian to precondition DFT's relaxation, 3 runs: from 7 s (4 atoms) to 12 s (8 atoms) on 4 vCPUs (AMD EPYC), summing to 27 s.", "VASP, vdW-DF3-opt2 relaxation, 3 runs (spin-polarised, 3 steps): from 72 s (4 atoms, 432 k-points) to 5.0 min (8 atoms, 256 k-points) on 16 vCPUs (AMD EPYC), summing to 9.6 min.", "VASP, vdW-DF3-opt2 single point with band energies (8 atoms, 1,372 k-points, bands at 150 k-points, spin-polarised): 6.8 min on 16 vCPUs (AMD EPYC).", "Together these used 16 vCPU-hours."]}}